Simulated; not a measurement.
{"material": "amorphous Sb₅₀S₅₀", "family": "infrared chalcogenide glasses", "design": {"base": "Sb", "second": "S", "second_percent": 50, "third": null, "third_percent": 0, "fourth": null, "fourth_percent": 0}, "nominal_atomic_percent": {"S": 50.0, "Sb": 50.0}, "method": "A learned potential (a NEP) cooled 6 melts of about 100 atoms (starting temperature 1200 K) at 0.7 K/ps, under 0.3 GPa, and another, PET-MAD, annealed them. r²SCAN+rVV10 then relaxed each glass's atoms and volume at 0 K. The melts were cooled under a load, which was chosen to bring six trial glasses near their measured densities. So fast a quench leaves more disorder than a real glass has, and the composition may really crystallise or unmix. VASP then calculated the cells in r²SCAN+rVV10 at one k-point, without spin. A cell counts as relaxed if no force is over 0.15 eV/Å. A learned potential proposes how the ions follow a strain or a field, and directions in which it slides are pinned. That can leave one cell's modulus a fifth too high. The moduli are Voigt's averages, an upper bound. Neighbours are counted within 0.4 Å of the sum of their covalent radii but not across four-membered rings, and their means are over the atoms. The mean bond length averages each kind of bond's median. The formation energy is from the elements' crystals and molecules, whose runs had their own cutoff and k-meshes, with no correction. The electrons' responses are plain r²SCAN's. The spectrum is of independent electrons on a finer mesh, with the empty bands raised by HSE06's shift. Tauc's line is fitted where α is 100,000 to 400,000 per cm. The index is at 1550 nm, from that spectrum alone. The index leaves out the defects' absorption, below the Tauc gap or under 0.25 eV in r²SCAN. A nearly gapless cell's index can be a fifth from the others'.", "check_against_measurements": {"summary": "Against measurements on chalcogenide films and glasses, this method's mean error, and its root-mean-square error in a change, were: density 3% low and 4% (32 cases, and 1 with no value); Young's modulus 14% low and 20% (32 cases); index 7% high and 11% (18 cases); dielectric constant κ 4% high and 24% (8 cases, and 2 with no value); Tauc gap 22% low and 29% (27 cases). Over amorphous materials of all sorts, they were 1% high and 2% for 50 bond lengths, and 1% high and 13% for 53 coordination numbers. Between like materials the Tauc gap did no better than predicting no change. There were too few cases to judge dielectric constant κ. No formation energy or thermal conductivity was compared.", "properties": {"density": {"bar": "met", "least_change_taken_as_resolved": "10%"}, "Young's modulus": {"bar": "missed, with an error in a change of 20%, against a bar of 13% and 44% for predicting no change", "least_change_taken_as_resolved": "22%"}, "refractive index": {"bar": "missed, with an error in a change of 11%, against a bar of 3.5% and 22% for predicting no change", "least_change_taken_as_resolved": "13%"}, "mean bond length": {"bar": "missed, with an error in a change of 2.7% among films, against a bar of 2% and 22% for predicting no change", "least_change_taken_as_resolved": "4%"}, "mean coordination number": {"bar": "missed, with an error in a change of 13% (15% among films), against a bar of 10% and 69% for predicting no change", "least_change_taken_as_resolved": "17%"}}, "failed": {"Tauc gap, between like materials": "an error in a change of 29%, against a bar of 9% and 24% for predicting no change"}}, "remarks": ["Tauc's line is fitted to the cells' mean r²SCAN spectrum of independent electrons, raised by that much, where α is 100,000 to 400,000 cm⁻¹."], "density_g_per_cm3": {"mean": 4.469, "standard_error": 0.031, "cells": 6}, "youngs_modulus_gpa": {"mean": 21.626, "standard_error": 1.109, "cells": 6}, "refractive_index": {"mean": 3.255, "standard_error": 0.058, "cells": 4}, "tauc_gap_ev": {"mean": 1.135, "standard_error": 0.038, "cells": 4}, "mean_coordination": {"mean": 2.573, "standard_error": 0.013, "cells": 6}, "mean_bond_length_angstrom": {"mean": 2.577, "standard_error": 0.002, "cells": 6}, "formation_energy_ev_per_atom": {"mean": -0.143, "standard_error": 0.003, "cells": 6}, "reuss_lower_bound_on_youngs_modulus_gpa": 19.316, "neighbours": {"S": {"Sb": {"number": 2.053, "median_distance_angstrom": 2.492}}, "Sb": {"S": {"number": 2.053, "median_distance_angstrom": 2.492}, "Sb": {"number": 1.04, "median_distance_angstrom": 2.915}}}, "spectrum": {"note": "Near and below the gap it includes the defect states that so fast a quench leaves.", "photon_energy_ev": [0.1, 0.6, 1.1, 1.6, 2.1, 2.6, 3.1, 3.6, 4.1], "epsilon_2": [0.0, 0.0, 0.213, 1.825, 5.909, 8.773, 10.975, 12.521, 12.662]}, "notes_on_the_results": {"remarks": ["Cell 2 gave no response to a field. Its Born charges missed their sum rule by over 0.1 e an atom, as a stalled run's can, and it is left out.", "Cell 3 gave no response to a field. The electrons didn't reach self-consistency.", "Cell 4 gave no response to a field. The electrons didn't reach self-consistency.", "HSE06's highest filled and lowest empty levels at Γ, which may be a defect's, lie 1.49, 1.25, 1.19, 1.17 eV apart in the cells. It puts the six levels on each side of the gap 0.38 eV further apart, on average, than r²SCAN does.", "The cells' own indices are 3.107, 3.220, 3.379, 3.307, and those cells' mean density is 4.489 g/cm³."]}, "run_times": ["melt and quench on a learned NEP in LAMMPS, and an anneal on PET-MAD-S 1.6, 6 runs (100 atoms): 814 to 1,102 s each on 4 vCPUs (AMD EPYC, Intel Xeon).", "r²SCAN+rVV10 relaxation in VASP, 6 runs (100 atoms): 351 to 1,582 s each on 16 vCPUs (AMD EPYC, Intel Xeon).", "r²SCAN response to a field in VASP, 2 runs (100 atoms): 2,236 to 2,922 s each on 16 vCPUs (AMD EPYC, Intel Xeon).", "r²SCAN+rVV10 force constants in VASP (100 atoms): 674 s on 16 vCPUs (AMD EPYC).", "r²SCAN+rVV10 elastic constants in VASP, 6 runs (100 atoms): 563 to 1,477 s each on 16 vCPUs (AMD EPYC, Intel Xeon).", "HSE06 levels in VASP, 4 runs (100 atoms): 160 to 279 s each on 16 vCPUs (AMD EPYC, Intel Xeon).", "r²SCAN optical spectrum in VASP, 4 runs (100 atoms): 422 to 611 s each on 16 vCPUs (AMD EPYC, Intel Xeon).", "r²SCAN response to a field in VASP, with no result, 2 runs: 4,004 to 4,730 s each on 16 vCPUs (AMD EPYC)."]}